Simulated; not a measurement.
{"formula": "Y0.754Ho0.246N", "space_group": "Fm-3m", "property": "random alloy", "of": {"alloy": "Y1-xHoxN", "x": 0.246}, "method": {"name": "r²SCAN on a special quasirandom cell of 130 atoms, at 0 K and without the entropy of mixing; the gap is HSE06's without spin–orbit coupling, self-consistent on one k-point, plus what a dense mesh adds in the end members, and with degenerate band edges averaged", "program": "Our DFT code, and icet 4.0 for the arrangement", "known_error": "In our tests on six semiconductors with 4f electrons in the core, HSE06's gap was narrower than the measured one, mostly an edge of absorption, by 0.35 eV on average and by up to 0.6; in 15 alloys, mostly of tetrahedral semiconductors, its bowing was 0.2 eV off on average."}, "notes": ["Real 4f levels can lie within the gap, and absorb light below it.", "Holding 4f in the core leaves false steps in volume: in our tests on insulators it was about 2% too large with Pr or Nd and 1 to 2% too small with Dy to Tm, against about 0.5% too large with La, Y or Lu. So the end members' difference in size, and the mixing energy that comes from it, can be far off where that difference is small.", "The distances are means over each shared site's 6 nearest atoms.", "Ho is calculated as trivalent, with its 4f electrons held in the core, so their moment and levels are left out. Its PAW file is pslibrary's, regenerated with an added f projector that was set by agreement with VASP."], "caution": "Some of these results are doubtful; see the notes after them.", "structure": {"cell": {"a": 4.885}, "sites": [[{"Y": 0.754, "Ho": 0.246}, "4a", 0, 0, 0], ["N", "4b", 0.5, 0.5, 0.5]], "relaxed_in": "r²SCAN", "starting_structure": "one between the relaxed YN and HoN, both begun in the structure of YN, which is a measured one from the Crystallography Open Database"}, "values": {"band_gap_eV": 1.05, "band_gap_with_spin_orbit_eV": null, "gap_type": "indirect", "valence_top_at": "Γ", "conduction_bottom_at": "X", "least_direct_gap_eV": 1.51, "bowing_at_this_x_eV": -0.01, "end_members_gaps_in_this_structure_eV": {"YN": 1.1, "HoN": 0.9}, "mixing_energy_meV_per_atom": 0.8, "interaction_parameter_eV_per_shared_site": 0.009, "formation_energy_eV_per_atom": -1.979, "density_g_per_cm3": 6.93, "volume_Å3_per_atom": 14.57, "volume_above_vegards_law_percent": 0.0, "mean_nearest_neighbour_distances_Å": {"Y–N": 2.44, "Ho–N": 2.43}}, "ground_state": {"method": "r²SCAN", "program": "our DFT code", "energy_above_hull_meV_per_atom": 1}, "notes_on_the_results": {"notes": ["Those differ slightly, which adds to the error of any difference between the runs, and can by itself fail a check.", "The gap with spin–orbit coupling isn't given, since our DFT code can't add it with the PAW data that hold the 4f electrons of Ho in the core.", "The structure is the supercell's average, in YN's symmetry, and the atoms lie up to 0.02 Å from its sites. A learned potential took the relaxation's first steps, and DFT finished it.", "The formation energy is relative to hcp Y (ferromagnetic in r²SCAN, unlike the real metal; the moments lower that metal by about 40 meV per Y atom), hcp Ho (taken without spin, though weak 5d moments would lower that metal by about 20 meV per atom in r²SCAN with 4f frozen) and N₂ molecules.", "Holding 4f in the core leaves false steps in formation energy from one lanthanide to the next. Gd's and Lu's, with 4f in the valence, are 0.15 and 0.2 too weak on that scale. The steps are smaller in alloys. A frozen 4f shell overstates the lanthanides' contraction. In our r²SCAN tests against measured cells, insulators' volumes were typically 2% too large with Pr or Nd and 1 to 2% too small with Dy to Tm, against 0.5% too large with Y, La or Lu."]}, "run_times": {"this_property": ["Our DFT code, r²SCAN single point, 3 runs (2 atoms): from 4 s (3,456 k-points) to 5 s (7×7×7 k-mesh, spin-polarised) on 4 vCPUs (AMD EPYC), summing to 13 s.", "Our DFT code, r²SCAN relaxation (2 atoms, 9×9×9 k-mesh, 4 steps): 4 s on 4 vCPUs (AMD EPYC).", "Our DFT code, r²SCAN single point with band energies, 2 runs (2 atoms, 9×9×9 k-mesh): 3 s (bands at 146 k-points) and 3 s (bands at 5 k-points) on 4 vCPUs (AMD EPYC).", "The learned potential PET-OMat, first guess at the structure, which DFT may not use (2 atoms): 11 s on 4 vCPUs (AMD EPYC).", "Our DFT code, r²SCAN single point, 5 runs (2 atoms): from 4 s (11×11×11 k-mesh) to 7 s (520 k-points) on 4 vCPUs (AMD EPYC), summing to 28 s.", "Our DFT code, r²SCAN relaxation (2 atoms, 9×9×9 k-mesh, 5 steps): 5 s on 4 vCPUs (AMD EPYC).", "Our DFT code, r²SCAN relaxation (130 atoms, 2×2×2 k-mesh, 4 steps): 1.7 min on 16 vCPUs (AMD EPYC).", "Our DFT code, r²SCAN single point with band energies, 2 runs (2 atoms, 9×9×9 k-mesh): 4 s (bands at 5 k-points) and 5 s (bands at 146 k-points) on 4 vCPUs (AMD EPYC).", "Our DFT code, r²SCAN single point with band energies (130 atoms, 1 k-point, bands at 4 k-points): 29 s on 16 vCPUs (AMD EPYC).", "The learned potential PET-OMat, relaxations of the shaken end members, with the choice of their supercell (130 atoms): 44 s on 4 vCPUs (AMD EPYC).", "Our DFT code, HSE06 single point with band energies, 2 runs (2 atoms, bands at 2 k-points): 6 s (65 k-points) and 9 s (8×8×8 k-mesh) on 16 vCPUs (AMD EPYC).", "Our DFT code, HSE06 single point with band energies, 2 runs (2 atoms, bands at 2 k-points): 9 s (65 k-points) and 15 s (8×8×8 k-mesh) on 16 vCPUs (AMD EPYC).", "icet and the learned potential PET-OMat, search for a special quasirandom structure, and its relaxation to start DFT from (130 atoms): 29 s on 4 vCPUs (AMD EPYC).", "Our DFT code, HSE06 single point with unfolded bands (130 atoms, 1 k-point, bands at 2 k-points): 36 min on 16 vCPUs (AMD EPYC).", "Together these used 10 vCPU-hours.", "Its runs, timed or not, include those on its pure end members."]}}